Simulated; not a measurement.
{"film": "amorphous In–W oxide (In:W = 5:1)", "defect": "one added H", "series": "Added H atoms in amorphous In–W oxide (In:W = 5:1), from site to site", "method": "Plane-wave PAW DFT in our DFT code, at the one k-point (¼, ¼, ¼) and at the film's own fixed lattice. r²SCAN found the structures, with the middle of a smooth cutoff at 330 eV in the searches and then at 540 eV. HSE06, DD-PBE0 and HISS are single points at those structures, at 510 eV. DD-PBE0 has 1/ε∞ = 0.258 of exact exchange, by the film's calculated ε∞, and HISS is a double range-separated hybrid. An even number of electrons was relaxed without spin, and then tested for a lower magnetic state in r²SCAN, but in the hybrids' single points only at saddles with a narrow gap, and where W has about a fifth or more of r²SCAN's highest filled level. \"HSE06, relaxed\" is no single point, but has each structure converged again in HSE06. At each charge DFT relaxed starting structures about the site, and for a full shell that stayed there a learned potential proposed more. The lowest form at the site was taken, which needn't be the lowest in the cell. Where hops were searched, it then settled, step by step, into any lower minimum that it reaches with its electrons kept, either over less than 0.2 eV or, if that minimum is no hop away, by a way no higher than its lowest hop. Values are for the settled form unless they say otherwise. No search was made for single electrons on one or two W ions, which r²SCAN may not hold. H was searched throughout one sphere, of radius 3.5 Å about an O, so its forms lie at different places. At +1 it's a hydroxyl. At −1 it was searched as H⁻ on metal, and separately as a hydroxyl beside two electrons that metals trap within 4.2 Å of the H, and a level takes the lower of those in each method unless it says otherwise. That second search mostly began by drawing two metals together as the O between them made way, or by making room for a lone pair on any Sn, Sb or Ge. It had no learned potential, hops or settling, so how fast its form arises is unknown, and charge 0 wasn't started from it. A hop moves an O or H by over 1.5 Å to another site, or changes what an H is bonded to. It keeps any trapped electrons at every minimum and saddle on its way, and in r²SCAN has a barrier back of at least 0.15 eV. Its barrier is r²SCAN's highest saddle over the start, with no zero-point energy or correction for images. Where it has several, those within 0.1 eV of that one were tested too, and some lower ones, as where its prefactor is large. Its rate adds the waiting time over any of them that lengthens the wait by a quarter or more in some method. An untested one may still be the slowest. A rate is along that one way, and counts no time in any minimum but the start. A hop's end may fall further. A single hop may be undone, so these aren't the activation energies of diffusion. Climbing-image nudged elastic bands (NEBs) ran towards the likeliest neighbouring minima. A saddle was sought at each hump, and any that converged was relaxed down both sides, until saddles, or NEBs with no hump, joined the two ends, or a few rounds had run. The lowest hops found are given, with each sort of end in turn. Rates are from harmonic transition-state theory with quantum modes and no thermal expansion, times Skodje and Truhlar's tunnelling factor for a parabolic barrier. A prefactor is one saddle's rate divided by exp(−barrier/kT), so it includes the zero-point energy, which the barrier leaves out. Every method's rate has r²SCAN's prefactor, in which any other mode within 15 cm⁻¹ of zero counts as 15. The modes are the whole cell's, at the lower cutoff. Structures and charges are r²SCAN's. A metal counts as bonded to O and to H within 2.65 and 2.45 Å for In and 2.55 and 2.25 Å for W. A bond to O is broken or made if it passes that by 0.15 Å on both sides. Coordinates are in Å from the O, the vacant site, the H or the middle of two H.", "film's_making": "The film is modelled by 6 cubic and periodic cells of 165 atoms, with no surface and no hydrogen of their own. They're fully oxidised (In at +3, W at +6), so no cation dopes them, and they have no carriers. A learned potential cooled each from a melt, at 30 K/ps from 1,900 to 700 K, at no pressure. Its cations began mixed at random, and cells so small can't show whether they would separate. r²SCAN relaxed the cells to zero pressure, though a cube keeps a shear stress, mostly of 1 to 2 GPa, and aged them: it put a vacancy (neutral, and +2) or a proton at each O, or a hydride beside each metal atom, relaxed, undid that and relaxed again, and kept forms that were over 0.04 eV lower with no O–O or metal–metal bond. A wider search can still find lower ones. A sputtered or ALD film isn't made so, and its structure may differ.", "known_errors": "A random sample of defects was repeated, across some tens of amorphous oxides of In or Sn with various other cations. At the same structures, 55 r²SCAN barriers differed in VASP by 0.04 eV (root mean square; 5% of their mean). Against the RPA at the same structures, 227 barriers differed by 14% of their mean in r²SCAN, 8% in HSE06, 7% in DD-PBE0 and 18% in HISS (root mean squares). On average r²SCAN's were 7% lower, and HISS's 7% higher. The following tests are of the same methods in amorphous In–Ga–Zn oxides, and not in this film. At 34 sites r²SCAN's search was repeated with twice the effort and another seed. Of their 50 lowest barriers, 37 stayed within 0.05 eV. The rest moved by a median of 24%, and three several-fold, mostly as the defect began in another form. At the full cutoff and with opposite finite differences, 12 hops' r²SCAN prefactors moved by 0.08 of a decade (root mean square; 20%), but the harmonic approximation itself wasn't tested. Converged again in cells eight times as large, in r²SCAN at the lower cutoff, 61 barriers moved by 0.10 eV (root mean square; 12% of their mean), and most where the defect rearranges the film widely. Nine more had saddles whose filled level lay over r²SCAN's conduction edge or within 0.3 eV of it, and at least four of those ionised. Even with their electrons kept at the defect, the nine fell by 25% on average (17% in HSE06 at those structures), and two by over 75%. ", "lab_check": "Nothing that this method gives for defects in this film has been checked against measurements. Against six measured amorphous oxides with Sn or Mg, HSE06's gaps were on average 31% too narrow, and HISS's and DD-PBE0's 12 and 15% off (root mean squares). What follows is of the same method in oxides of In, Ga and Zn alone. We found no measurement of single hops in a film, or of H⁻'s, so only H⁺'s long-range diffusion was tested. For H⁺ in crystalline In₂O₃, HSE06's diffusivity at 450 °C was 6 times the measured one, within our bar of 30 times, but its activation energy was 44% (0.21 eV) too high, which misses our bar of 25%. In amorphous InGaZnO₄, HSE06's diffusivity (a geometric mean of eight cells) was off from four measured ones by a factor of 12 (from the logarithms' root mean square), within the bar of 30, being about 12 times too low at 100 °C and 19 times too high at 400. Its activation energy was 54% (0.44 eV) over the slope through those four, which misses the bar of 25%, and the other methods' were 46 to 68% over. The search was widened after the first comparison, in which HSE06 had a factor of 14 and 61%. The four are from one study, by way of a later paper's figure, of films rich in H whose ratio we took to be 1:1:1, and don't lie on one line: deuterium's slope up to 200 °C is 0.89 eV, and H's from 300 °C is 1.29. In crystalline ZnO, where we set no bar as measured slopes disagree, HSE06's diffusivity at 300 °C was about 85 times two measured ones, which traps may lower. Models of films' anneals and transistors' drift that were built on like calculations have missed their tests against measurements.", "cell": {"atoms": "In50 W10 O105", "side_Å": 13.13, "film's_density_g/cm³": 6.73}, "site": "cell 3, site 161, an O that was chosen at random, apart from its cell's others", "charges": [{"charge": "+1", "start": {"hydrogen_is": "a hydroxyl", "hydrogen": [{"nearest_O_Å": 0.998, "next_O_Å": 1.64, "between_those_O_Å": 2.62, "nearest_O's_metals": "In at 2.13 Å (4 O), In at 2.34 Å (5 O), In at 2.40 Å (6 O)", "Bader_charge_e": 0.62}]}, "search": "15 relaxations at neighbouring places, 30 NEBs and 34 saddles", "hops": [{"hop": "the proton moves to another O", "saddles_on_the_way": 2, "H_moves_Å": [3.14], "film's_change": {"furthest_move": "O by 0.47 Å", "bonds_broken": "1 In–O"}, "saddle": {"its_unstable_mode_moves_most": "H", "hydrogen": [{"nearest_O_Å": 1.186, "next_O_Å": 1.28, "between_those_O_Å": 2.45, "nearest_O's_metals": "In at 2.11 Å (4 O), In at 2.22 Å (5 O), In at 2.28 Å (5 O)", "Bader_charge_e": 0.58}], "atoms_within_3.5_Å_of_the_moving_H_xyz": "H 0.00 0.00 0.00; O 0.37 0.30 1.08; O -0.55 -0.58 -1.00; In -1.83 0.26 1.35; In 0.69 -1.95 1.18; In 1.46 -0.18 -1.95; O 2.12 -1.42 -0.17; In 2.28 1.18 0.92; O -2.09 1.84 -0.04; O -1.21 -1.70 2.04; O 2.26 1.54 -1.06; In -1.92 0.71 -2.13; O 0.15 1.49 -2.83", "imaginary_wavenumber_cm⁻¹": 939}, "end": {"hydrogen_is": "a hydroxyl", "hydrogen": [{"nearest_O_Å": 0.992, "next_O_Å": 1.74, "between_those_O_Å": 2.71, "nearest_O's_metals": "In at 2.20 Å (6 O), In at 2.34 Å (6 O), In at 2.62 Å (5 O)", "Bader_charge_e": 0.57}]}, "end_over_the_start_eV": {"r²SCAN": 0.61, "HSE06": 0.58, "DD-PBE0": 0.57, "HISS": 0.54}, "barrier_eV": {"r²SCAN": 0.87, "HSE06": 0.87, "DD-PBE0": 0.88, "HISS": 0.93, "HSE06, relaxed": 0.88}, "barrier's_range_across_methods": {"eV": 0.07, "percent_of_their_mean": 7}, "zero-point_change_eV": -0.1, "rates": {"100 °C": {"prefactor_THz": 94.0, "log10_of_the_rate_per_second": {"r²SCAN": 2.3, "HSE06": 2.2, "DD-PBE0": 2.1, "HISS": 1.4, "HSE06, relaxed": 2.1}, "range_in_decades": 0.9, "H's_rate_over_D's": 4.2}, "250 °C": {"prefactor_THz": 31.0, "log10_of_the_rate_per_second": {"r²SCAN": 5.2, "HSE06": 5.1, "DD-PBE0": 5.0, "HISS": 4.5, "HSE06, relaxed": 5.0}, "range_in_decades": 0.6, "H's_rate_over_D's": 2.7}, "400 °C": {"prefactor_THz": 18.0, "log10_of_the_rate_per_second": {"r²SCAN": 6.8, "HSE06": 6.7, "DD-PBE0": 6.7, "HISS": 6.3, "HSE06, relaxed": 6.7}, "range_in_decades": 0.5, "H's_rate_over_D's": 2.2}}, "notes": ["At the end, relaxing in HSE06 led to another structure, with a move of 1.1 Å, so that has no value."]}, {"hop": "the proton moves to another O", "saddles_on_the_way": 1, "H_moves_Å": [1.45], "film's_change": {"furthest_move": "O by 1.15 Å", "move_over_0.5_Å": "3 O", "bonds_broken": "3 In–O"}, "saddle": {"its_unstable_mode_moves_most": "H", "hydrogen": [{"nearest_O_Å": 1.202, "next_O_Å": 1.24, "between_those_O_Å": 2.39, "nearest_O's_metals": "In at 2.05 Å (4 O), In at 2.18 Å (5 O), In at 2.47 Å (6 O)", "Bader_charge_e": 0.62}], "atoms_within_3.5_Å_of_the_moving_H_xyz": "H 0.00 0.00 0.00; O 0.80 -0.60 -0.67; O -1.11 0.38 0.39; In -1.55 -0.81 -1.42; O 0.74 -1.19 2.23; In -0.97 0.05 2.59; In 2.47 0.34 -1.41; O -1.06 -2.68 -0.45; In 0.97 -2.75 -1.01; In -2.44 2.16 0.60; O -1.99 0.94 -2.56; O 2.64 2.17 -0.44; O -2.08 -1.66 2.25", "imaginary_wavenumber_cm⁻¹": 916}, "end": {"hydrogen_is": "a hydroxyl", "hydrogen": [{"nearest_O_Å": 0.984, "next_O_Å": 1.8, "between_those_O_Å": 2.59, "nearest_O's_metals": "In at 2.25 Å (5 O), In at 2.25 Å (6 O), In at 2.29 Å (6 O)", "Bader_charge_e": 0.6}]}, "end_over_the_start_eV": {"r²SCAN": 0.82, "HSE06": 0.72, "DD-PBE0": 0.72, "HISS": 0.66, "HSE06, relaxed": 0.75}, "barrier_eV": {"r²SCAN": 1.02, "HSE06": 0.95, "DD-PBE0": 0.96, "HISS": 0.96, "HSE06, relaxed": 0.97}, "barrier's_range_across_methods": {"eV": 0.07, "percent_of_their_mean": 7}, "zero-point_change_eV": -0.11, "rates": {"100 °C": {"prefactor_THz": 69.0, "log10_of_the_rate_per_second": {"r²SCAN": 0.1, "HSE06": 1.0, "DD-PBE0": 0.9, "HISS": 0.9, "HSE06, relaxed": 0.7}, "range_in_decades": 0.9, "H's_rate_over_D's": 4.2}, "250 °C": {"prefactor_THz": 23.0, "log10_of_the_rate_per_second": {"r²SCAN": 3.6, "HSE06": 4.2, "DD-PBE0": 4.1, "HISS": 4.1, "HSE06, relaxed": 4.0}, "range_in_decades": 0.7, "H's_rate_over_D's": 2.8}, "400 °C": {"prefactor_THz": 13.0, "log10_of_the_rate_per_second": {"r²SCAN": 5.5, "HSE06": 6.0, "DD-PBE0": 6.0, "HISS": 5.9, "HSE06, relaxed": 5.8}, "range_in_decades": 0.5, "H's_rate_over_D's": 2.2}}}, {"hop": "the proton moves to another O", "saddles_on_the_way": 2, "H_moves_Å": [1.14], "film's_change": {"furthest_move": "O by 1.42 Å", "move_over_0.5_Å": "8 O and 2 In", "bonds_broken": "7 In–O", "bonds_made": "6 In–O and 1 W–O"}, "saddle": {"its_unstable_mode_moves_most": "H", "hydrogen": [{"nearest_O_Å": 1.177, "next_O_Å": 1.25, "between_those_O_Å": 2.34, "nearest_O's_metals": "In at 2.13 Å (5 O), In at 2.16 Å (6 O), In at 2.25 Å (5 O)", "Bader_charge_e": 0.61}], "atoms_within_3.5_Å_of_the_moving_H_xyz": "H 0.00 0.00 0.00; O -0.51 -0.69 -0.80; O 0.94 0.77 0.31; In 1.61 -0.26 -1.39; O -0.22 -1.07 2.12; In 0.17 2.69 0.02; In -2.64 -0.70 -0.88; In -0.41 -2.77 -1.37; W 1.46 -0.58 2.87; O -1.99 2.77 -0.30; O -0.29 2.68 -2.11; In -1.91 -0.03 2.87; O -3.27 -0.03 1.10; O -2.16 -2.68 -0.20; O 1.35 -2.15 -2.40", "imaginary_wavenumber_cm⁻¹": 867}, "end": {"hydrogen_is": "a hydroxyl", "hydrogen": [{"nearest_O_Å": 0.979, "next_O_Å": 2.02, "between_those_O_Å": 2.59, "nearest_O's_metals": "In at 2.13 Å (5 O), In at 2.13 Å (5 O)", "Bader_charge_e": 0.6}]}, "end_over_the_start_eV": {"r²SCAN": 0.82, "HSE06": 0.75, "DD-PBE0": 0.75, "HISS": 0.76, "HSE06, relaxed": 0.77}, "barrier_eV": {"r²SCAN": 1.1, "HSE06": 1.02, "DD-PBE0": 1.03, "HISS": 1.08, "HSE06, relaxed": 1.04}, "barrier's_range_across_methods": {"eV": 0.08, "percent_of_their_mean": 8}, "zero-point_change_eV": -0.08, "rates": {"100 °C": {"prefactor_THz": 14.0, "log10_of_the_rate_per_second": {"r²SCAN": -1.7, "HSE06": -0.6, "DD-PBE0": -0.7, "HISS": -1.4, "HSE06, relaxed": -0.9}, "range_in_decades": 1.1, "H's_rate_over_D's": 4.0}, "250 °C": {"prefactor_THz": 5.2, "log10_of_the_rate_per_second": {"r²SCAN": 2.1, "HSE06": 2.9, "DD-PBE0": 2.8, "HISS": 2.3, "HSE06, relaxed": 2.7}, "range_in_decades": 0.8, "H's_rate_over_D's": 2.6}, "400 °C": {"prefactor_THz": 3.2, "log10_of_the_rate_per_second": {"r²SCAN": 4.3, "HSE06": 4.9, "DD-PBE0": 4.8, "HISS": 4.4, "HSE06, relaxed": 4.7}, "range_in_decades": 0.6, "H's_rate_over_D's": 2.1}}}]}, {"charge": "−1", "start": {"hydrogen_is": "H on metal", "hydrogen": [{"nearest_O_Å": 2.499, "its_metals": "In at 1.92 Å (5 O), In at 2.05 Å (5 O)", "Bader_charge_e": -0.46}]}, "search": "22 relaxations at neighbouring places, 17 NEBs and 19 saddles", "ionising": "It can give electrons to the conduction band, as it becomes a hydroxyl. In r²SCAN the lowest such way found has its top 1.31 eV over the start. That is only an upper bound, and has no rate, since the band lies well over its true edge at this k-point.", "hops": [{"hop": "from H on metal to a hydroxyl", "saddles_on_the_way": 1, "H_moves_Å": [1.82], "film's_change": {"furthest_move": "O by 0.86 Å", "move_over_0.5_Å": "1 O and 2 In", "bonds_broken": "1 In–O", "bonds_made": "1 In–O"}, "saddle": {"its_unstable_mode_moves_most": "H", "hydrogen": [{"nearest_O_Å": 1.486, "its_metals": "In at 1.76 Å (3 O)", "Bader_charge_e": -0.01}], "atoms_within_3.5_Å_of_the_moving_H_xyz": "H 0.00 0.00 0.00; O 1.37 -0.57 0.06; In -1.17 0.78 -1.06; In 0.97 -1.62 1.81; O -0.12 -1.90 -2.07; O 0.28 0.98 -2.79; In 2.69 0.82 1.05; O -2.47 0.78 1.81; O 0.17 -0.31 3.14; In 1.93 -2.35 -1.12; O -2.55 -0.43 -2.11; O 1.44 2.22 2.12", "imaginary_wavenumber_cm⁻¹": 828}, "end": {"hydrogen_is": "a hydroxyl", "hydrogen": [{"nearest_O_Å": 0.994, "next_O_Å": 2.54, "between_those_O_Å": 2.9, "nearest_O's_metals": "In at 2.12 Å (6 O), In at 2.23 Å (5 O), In at 2.33 Å (6 O)", "Bader_charge_e": 0.5}], "trapped_electrons": {"of_the_highest_filled_level": "In with 3 O has 31% (and gains 0.94 e)"}}, "end_over_the_start_eV": {"r²SCAN": 0.2, "HSE06": 0.09, "DD-PBE0": 0.11, "HISS": 0.15}, "barrier_eV": {"r²SCAN": 0.74, "HSE06": 0.69, "DD-PBE0": 0.71, "HISS": 0.75, "HSE06, relaxed": 0.7}, "barrier's_range_across_methods": {"eV": 0.06, "percent_of_their_mean": 8}, "zero-point_change_eV": -0.02, "rates": {"100 °C": {"prefactor_THz": 1.9, "log10_of_the_rate_per_second": {"r²SCAN": 2.2, "HSE06": 2.9, "DD-PBE0": 2.7, "HISS": 2.1, "HSE06, relaxed": 2.8}, "range_in_decades": 0.8, "H's_rate_over_D's": 2.0}, "250 °C": {"prefactor_THz": 1.4, "log10_of_the_rate_per_second": {"r²SCAN": 5.0, "HSE06": 5.5, "DD-PBE0": 5.3, "HISS": 4.9, "HSE06, relaxed": 5.4}, "range_in_decades": 0.6, "H's_rate_over_D's": 1.6}, "400 °C": {"prefactor_THz": 1.2, "log10_of_the_rate_per_second": {"r²SCAN": 6.5, "HSE06": 6.9, "DD-PBE0": 6.8, "HISS": 6.5, "HSE06, relaxed": 6.9}, "range_in_decades": 0.4, "H's_rate_over_D's": 1.5}}, "notes": ["At the end, in r²SCAN, the highest filled level lies over the conduction edge or within 0.3 eV of it, so in a larger cell the band may take its electrons.", "At the end, relaxing in HSE06 led to another structure, with a move of 1.2 Å, so that has no value."]}, {"hop": "H moves among the metals", "saddles_on_the_way": 1, "H_moves_Å": [3.83], "film's_change": {"furthest_move": "O by 1.31 Å", "move_over_0.5_Å": "7 O and 1 In", "bonds_broken": "3 In–O", "bonds_made": "6 In–O"}, "saddle": {"its_unstable_mode_moves_most": "H", "hydrogen": [{"nearest_O_Å": 2.251, "its_metals": "In at 1.85 Å (4 O), In at 2.26 Å (6 O)", "Bader_charge_e": -0.41}], "atoms_within_3.5_Å_of_the_moving_H_xyz": "H 0.00 0.00 0.00; In -1.13 -0.66 1.31; O -0.77 2.11 0.07; In 2.12 -0.65 0.43; O -1.90 -1.39 -0.74; O 0.56 -2.00 1.43; In 0.59 1.44 -2.12; O 2.28 0.86 -1.06; O 1.71 0.47 2.07; In -0.80 -1.58 -2.57; O -0.96 0.41 -3.09", "imaginary_wavenumber_cm⁻¹": 63}, "end": {"hydrogen_is": "H on metal", "hydrogen": [{"nearest_O_Å": 2.17, "its_metals": "In at 1.68 Å (4 O)", "Bader_charge_e": -0.25}]}, "end_over_the_start_eV": {"r²SCAN": 0.32, "HSE06": 0.32, "DD-PBE0": 0.32, "HISS": 0.34}, "barrier_eV": {"r²SCAN": 0.75, "HSE06": 0.7, "DD-PBE0": 0.7, "HISS": 0.72}, "barrier's_range_across_methods": {"eV": 0.05, "percent_of_their_mean": 7}, "zero-point_change_eV": -0.01, "rates": {"100 °C": {"prefactor_THz": 10.0, "log10_of_the_rate_per_second": {"r²SCAN": 2.9, "HSE06": 3.6, "DD-PBE0": 3.5, "HISS": 3.3}, "range_in_decades": 0.7, "H's_rate_over_D's": 1.1}, "250 °C": {"prefactor_THz": 10.0, "log10_of_the_rate_per_second": {"r²SCAN": 5.8, "HSE06": 6.3, "DD-PBE0": 6.2, "HISS": 6.1}, "range_in_decades": 0.5, "H's_rate_over_D's": 1.0}, "400 °C": {"prefactor_THz": 10.0, "log10_of_the_rate_per_second": {"r²SCAN": 7.4, "HSE06": 7.8, "DD-PBE0": 7.8, "HISS": 7.6}, "range_in_decades": 0.4, "H's_rate_over_D's": 1.0}}, "notes": ["At the saddle, relaxing in HSE06 led to another structure, with a move of 0.6 Å, so that has no value.", "At the end, relaxing in HSE06 led to another structure, with a move of 0.8 Å, so that has no value."]}]}], "note_on_the_runs": "A run of rough relaxations has up to four, with the time of all and the steps of the longest.", "run_times": ["rough r²SCAN relaxations of a search, in our DFT code, 10 runs (166 atoms): 354 to 1,109 s each on 4 vCPUs (AMD EPYC, Intel Xeon).", "rough r²SCAN bands, with their saddles and descents, in our DFT code, 47 runs (166 atoms): 172 to 7,255 s each on 4 vCPUs (AMD EPYC, AMD EPYC 9755, Intel Xeon).", "r²SCAN saddle search and single point, in our DFT code, 7 runs (166 atoms): 367 to 539 s each on 8 vCPUs (AMD EPYC, AMD EPYC 9755, Intel Xeon).", "single points in HSE06, DD-PBE0, HISS, with the search for lower states, in our DFT code, 10 runs (166 atoms): 44 to 69 s each on one H100.", "HSE06 saddle search and single point, in our DFT code, 5 runs (166 atoms): 33 to 66 s each on one H100.", "r²SCAN relaxation and single point, in our DFT code, 5 runs (166 atoms): 319 to 608 s each on 8 vCPUs (AMD EPYC, AMD EPYC 9755).", "HSE06 relaxation and single point, in our DFT code, 5 runs (166 atoms): 24 to 40 s each on one H100.", "the whole cell's rough r²SCAN force constants, by finite differences, in our DFT code, 7 runs (166 atoms): 171 to 233 s each on one H100."]}